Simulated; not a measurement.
{"formula": "KLiZnS2", "space_group": "I-4m2", "property": "relaxed structure and formation energy", "method": {"name": "r²SCAN", "program": "dft", "known_error": "On compounds other than oxides and halides in our tests, it missed measured formation enthalpies by 0.06 eV per atom and volumes by 1.6% on average. Its competing phases and elements may have used any of our builds. Put on one zero, their energies agreed within 0.13 meV per atom in nine of ten, but about one magnetic run in fifty ended in another state."}, "notes": ["A learned potential took the relaxation's first steps, and DFT finished it. No distortion of lower symmetry was looked for, except any that an order of spins or orbitals brings, so the crystal may be unstable against one.", "The hull is built from a list of measured and predicted phases of these elements, in the same method. Most of those were relaxed by a learned potential and then loosely by DFT, which in a few left the potential's cell as it was.", "The formation energy is relative to bcc K, bcc Li, hcp Zn and orthorhombic S₈.", "Our list of phases has no other structure of this formula, so none was compared.", "The relaxed crystal is itself among the listed phases, one from the Materials Project.", "The gap in r²SCAN is typically 20 to 30% too narrow, by our tests."], "values": {"formation_energy_eV_per_atom": -1.316, "energy_above_hull_meV_per_atom": 0, "cohesive_energy_eV_per_atom": 3.28, "band_gap_eV": 3.11, "gap_is_direct": false, "least_direct_gap_eV": 3.15, "density_g_per_cm3": 2.84, "volume_Å3_per_atom": 20.51, "magnetic_order": "none", "dimensions_of_bonding": 3, "is_polar": false, "nearest_neighbours_Å": {"Li–S": 2.38, "Zn–S": 2.38, "K–S": 3.41}, "neighbours": {"K": "8 S at 3.41 Å [KS₈ cube]", "Li": "4 S at 2.38 Å and 4 Zn at 2.79 Å [LiS₄ tetrahedron]", "Zn": "4 S at 2.38 Å and 4 Li at 2.79 Å [ZnS₄ tetrahedron]", "S": "2 Li at 2.38 Å, 2 Zn at 2.38 Å and 4 K at 3.41 Å"}, "shortest_distances_of_other_pairs_Å": {"K–Li": 3.85, "K–Zn": 3.85, "K–K": 3.94, "Li–Li": 3.94, "Zn–Zn": 3.94}, "lowest_mixture_of_other_formulas": [{"formula": "K2Zn3S4", "space_group": "Ibam", "share_of_atoms": 0.45, "formation_energy_eV_per_atom": -1.145, "structure_is_from": "the Materials Project"}, {"formula": "Li2S", "space_group": "Fm-3m", "share_of_atoms": 0.3, "formation_energy_eV_per_atom": -1.511, "structure_is_from": "the Materials Project"}, {"formula": "K2ZnS2", "space_group": "Ibam", "share_of_atoms": 0.25, "formation_energy_eV_per_atom": -1.269, "structure_is_from": "the Materials Project"}], "energy_above_that_mixture_meV_per_atom": -30}, "structure": {"cell": {"a": 3.939, "c": 13.222}, "sites": [["K", "2a", 0, 0, 0], ["Li", "2c", 0, 0.5, 0.25], ["Zn", "2d", 0, 0.5, 0.75], ["S", "4e", 0, 0, 0.3516]], "relaxed_in": "r²SCAN", "before_relaxation": {"source": "a calculated one from the Materials Project", "space_group": "I-4m2", "cell": {"a": 3.98, "c": 13.336}, "sites": [["K", "2a", 0, 0, 0], ["Li", "2c", 0, 0.5, 0.25], ["Zn", "2d", 0, 0.5, 0.75], ["S", "4e", 0, 0, 0.3519]]}}, "notes_on_the_results": {"notes": ["Through its 4 S, Li shares edges with 4 Zn, and corners with 4 Li (Li–S–Li 111°). Through its 4 S, Zn shares edges with 4 Li, and corners with 4 Zn (Zn–S–Zn 111°). That count leaves out K.", "No moments survive from a start with parallel spins.", "The band gap is indirect, from a point near k = (0.13, 0.12, 0) to Γ. At their nearest, the two edges' k-points lie 0.28 Å⁻¹ apart. The least direct gap lies at Γ. Here k is in the reciprocal axes of the conventional cell."]}, "run_times": {"relaxation_and_ground_state": ["The learned potential PET-MAD, first guess at the structure, which DFT may not use (5 atoms): 12 s on 4 vCPUs (AMD EPYC).", "r²SCAN single point, 2 runs (5 atoms): 5 s (400 k-points) and 7 s (100 k-points, spin-polarised) on 4 vCPUs (Intel Xeon 6975P-C).", "r²SCAN relaxation (5 atoms, 100 k-points, 5 steps): 10 s on 4 vCPUs (Intel Xeon Platinum 8375C).", "r²SCAN single point with band energies, 2 runs (5 atoms, 100 k-points): 4 s (bands at 13 k-points) and 5 s (bands at 61 k-points) on 4 vCPUs.", "Together these used 2.9 vCPU-minutes."]}}